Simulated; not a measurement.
{"formula": "V4GaSiN2", "space_group": "P-6m2", "property": "plasma frequency and Fermi velocity", "method": {"name": "r²SCAN", "program": "The DFT code and BoltzTraP2 26.3.1", "known_error": "In our tests on 28 metals, its plasma frequencies missed the measured ones by 13% in the median and were mostly too high, most of all in the magnets Fe and FeSn, at 1.7 and 2.6 times the measured."}, "notes": ["BoltzTraP2 interpolated the bands from 1320 irreducible k-points. The sums over the Fermi surface are at 300 K, without spin–orbit coupling. The plasma frequency is Drude's, unscreened. All electrons are taken to have one mean free path λ, which isn't calculated. Correlations that make electrons heavier are left out.", "These are the figures of the magnetic order that is given, and can change much with that order."], "caution": "The crystal's structure or ground state is in some doubt; see the notes after the results.", "values": {"plasma_frequency_eV": 2.86, "rms_fermi_velocity_1e5_m_per_s": 2.21, "resistivity_times_mean_free_path_1e-16_ohm_m2": 14.7, "lowest_plasma_frequency_eV": 1.49, "highest_plasma_frequency_eV": 3.35, "resistivity_times_mean_free_path_along_best_axis_1e-16_ohm_m2": 11.2, "resistivity_times_mean_free_path_along_worst_axis_1e-16_ohm_m2": 39.6}, "structure": {"cell": {"a": 2.873, "c": 12.75}, "sites": [["V", "2g", 0, 0, 0.3461], ["V", "2h", "1/3", "2/3", 0.1669], ["Ga", "1a", 0, 0, 0], ["Si", "1d", "1/3", "2/3", 0.5], ["N", "2i", "2/3", "1/3", 0.2555]], "relaxed_in": "r²SCAN", "starting_structure": "a calculated one from the Open Quantum Materials Database"}, "ground_state": {"method": "r²SCAN", "program": "dft", "energy_above_hull_meV_per_atom": 92, "magnetic_order": "antiferromagnetic"}, "notes_on_the_results": {"notes": ["The plasma frequency is 3.35 eV in the ab plane and 1.49 along c, with a root mean square of 2.86. On their own k-mesh, these sums have 0.74 states per eV and atom at the Fermi level.", "The resistivity times λ is 11.2 × 10⁻¹⁶ Ω m² in the ab plane and 39.6 along c, with a harmonic mean of 14.7.", "The remaining notes are on the crystal's structure and ground state.", "DFT often gives a metal weak moments that the real one lacks, so this one's may not be real.", "In its magnetic order, a distortion strains the crystal by up to 0.6% and shifts atoms by up to 0.01 Å, which is averaged out in the structure that is given."]}, "run_times": {"this_property": ["r²SCAN single point with band energies, 8 runs (16 atoms, 648 k-points, spin-polarised): from 53 s (bands at 88 k-points) to 1.9 min (bands at 660 k-points) on 16 vCPUs (AMD EPYC), summing to 11 min.", "BoltzTraP2, band interpolation and Boltzmann transport, 4 runs (16 atoms, 20 bands): from 9 s (88 irreducible k-points) to 21 s (1,320 irreducible k-points) on 4 vCPUs (AMD EPYC), summing to 49 s.", "Together these used 3.0 vCPU-hours."]}}